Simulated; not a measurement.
{"series": "Wet etching by H₃PO₄, with 3 further water molecules: Si–OSiH₃, with F or OSiH₃ on the centre", "what_changes": "the number of OSiH₃ groups on the centre", "about": "These values are gathered from the members' own records, and the series may have further members that aren't given here. A pair of members is compared in the methods that have both. The methods disagree on it if two put it in opposite orders, each by more than any stated margin, and it's otherwise too close to tell if one is within that margin. Signs are counted likewise. A percentage is null where the mean size is within the margin. Agreement between methods doesn't show that they're right.", "quantities": [{"quantity": "the free-energy barrier at 25 °C, in kJ/mol, as the largest rise from the separate reactants, their complex or an intermediate", "methods_and_checks": ["Each cluster is a free molecule, whose name gives the bond that breaks after a dash, or as atoms 1 and 2 of its SMILES, and one step's rate isn't a film's etch rate. The functionals' values are def2-TZVPD single points by PySCF 2.15.1, in SMD water unless another continuum is named, on B3LYP-D4's structures, which a learned potential proposed, and with B3LYP-D4's vibrations. Any CCSD(T) is Psi4 1.11's DLPNO, with MP2's correction to the basis limit and ωB97M-V's solvation. The separate reactants are the cluster alone, and the etchant with its waters, each at 1 mol/L but for water, which is pure. Every method's barrier is along the path whose top is the lowest found by ωB97M-V, though it may start from a minimum beside that path, and every method's highest free energy is on that same path, which needn't be the lowest by the other methods. These calculations missed their check against measurements. ωB97M-V's barriers are 13 kJ/mol (17%) off on average for molecules in water, and order 49 of 53 clearly different pairs rightly, but its differences are about as far off as the measured ones are large. Against films' etch rates it's 27 kJ/mol (30%) off for Si, Ge and their compounds, and 44 (54%) too low for metals' oxides. It orders only 24 of 35 clear pairs of films rightly, and wrongly makes nitride faster than silica in dilute HF, and Ge slower than Si in H₂O₂."], "members": [{"member": "SiF₃–OSiH₃", "note": "Associative.", "ωB97M-V": 49.6, "PBE0-D3(BJ)": 52.0, "r²SCAN-D4": 42.1, "LC-ωPBE-D3(BJ)": 48.5, "ωB97M-V in C-PCM": 56.8}, {"member": "Si(OSiH₃)F₂–OSiH₃", "note": "Associative.", "ωB97M-V": 59.7, "PBE0-D3(BJ)": 60.1, "r²SCAN-D4": 54.8, "LC-ωPBE-D3(BJ)": 61.6, "CCSD(T)": 71.8, "ωB97M-V in C-PCM": 61.4}, {"member": "Si(OSiH₃)₂F–OSiH₃", "note": "Associative.", "ωB97M-V": 57.1, "PBE0-D3(BJ)": 57.8, "r²SCAN-D4": 55.7, "LC-ωPBE-D3(BJ)": 56.7, "ωB97M-V in C-PCM": 62.7}, {"member": "Si(OSiH₃)₃–OSiH₃", "note": "Associative.", "ωB97M-V": 76.4, "PBE0-D3(BJ)": 77.6, "r²SCAN-D4": 76.7, "LC-ωPBE-D3(BJ)": 75.1, "ωB97M-V in C-PCM": 76.2}]}, {"quantity": "the path's highest free energy above the separate reactants at 25 °C, in kJ/mol", "methods_and_checks": ["Each cluster is a free molecule, whose name gives the bond that breaks after a dash, or as atoms 1 and 2 of its SMILES, and one step's rate isn't a film's etch rate. The functionals' values are def2-TZVPD single points by PySCF 2.15.1, in SMD water unless another continuum is named, on B3LYP-D4's structures, which a learned potential proposed, and with B3LYP-D4's vibrations. Any CCSD(T) is Psi4 1.11's DLPNO, with MP2's correction to the basis limit and ωB97M-V's solvation. The separate reactants are the cluster alone, and the etchant with its waters, each at 1 mol/L but for water, which is pure. Every method's barrier is along the path whose top is the lowest found by ωB97M-V, though it may start from a minimum beside that path, and every method's highest free energy is on that same path, which needn't be the lowest by the other methods. These calculations missed their check against measurements. ωB97M-V's barriers are 13 kJ/mol (17%) off on average for molecules in water, and order 49 of 53 clearly different pairs rightly, but its differences are about as far off as the measured ones are large. Against films' etch rates it's 27 kJ/mol (30%) off for Si, Ge and their compounds, and 44 (54%) too low for metals' oxides. It orders only 24 of 35 clear pairs of films rightly, and wrongly makes nitride faster than silica in dilute HF, and Ge slower than Si in H₂O₂."], "members": [{"member": "SiF₃–OSiH₃", "ωB97M-V": 49.6, "PBE0-D3(BJ)": 52.0, "r²SCAN-D4": 42.1, "LC-ωPBE-D3(BJ)": 48.5, "ωB97M-V in C-PCM": 56.8}, {"member": "Si(OSiH₃)F₂–OSiH₃", "ωB97M-V": 59.7, "PBE0-D3(BJ)": 60.1, "r²SCAN-D4": 54.8, "LC-ωPBE-D3(BJ)": 61.6, "CCSD(T)": 71.8, "ωB97M-V in C-PCM": 61.4}, {"member": "Si(OSiH₃)₂F–OSiH₃", "ωB97M-V": 57.1, "PBE0-D3(BJ)": 57.8, "r²SCAN-D4": 55.7, "LC-ωPBE-D3(BJ)": 56.7, "ωB97M-V in C-PCM": 62.7}, {"member": "Si(OSiH₃)₃–OSiH₃", "ωB97M-V": 76.4, "PBE0-D3(BJ)": 77.6, "r²SCAN-D4": 76.7, "LC-ωPBE-D3(BJ)": 75.1, "ωB97M-V in C-PCM": 76.2}]}, {"quantity": "the free energy of the whole reaction with the neutral reagent, between separate molecules with no explicit water at 25 °C, in kJ/mol", "methods_and_checks": ["Each cluster is a free molecule, whose name gives the bond that breaks after a dash, or as atoms 1 and 2 of its SMILES, and one step's rate isn't a film's etch rate. The functionals' values are def2-TZVPD single points by PySCF 2.15.1, in SMD water unless another continuum is named, on B3LYP-D4's structures, which a learned potential proposed, and with B3LYP-D4's vibrations. Any CCSD(T) is Psi4 1.11's DLPNO, with MP2's correction to the basis limit and ωB97M-V's solvation. The separate reactants are the cluster alone, and the etchant with its waters, each at 1 mol/L but for water, which is pure.", "Against eight measured equilibria, ωB97M-V's net reactions are 28 kJ/mol (109%) too favourable for the four in which HF replaces a borate's OH, and 6 (47%) off on average for the rest."], "members": [{"member": "SiF₃–OSiH₃", "ωB97M-V": 25.9, "PBE0-D3(BJ)": 25.7, "r²SCAN-D4": 24.9, "LC-ωPBE-D3(BJ)": 26.6, "CCSD(T)": 26.6, "ωB97M-V in C-PCM": 27.4}, {"member": "Si(OSiH₃)F₂–OSiH₃", "ωB97M-V": 22.4, "PBE0-D3(BJ)": 22.9, "r²SCAN-D4": 22.5, "LC-ωPBE-D3(BJ)": 22.6, "CCSD(T)": 23.3, "ωB97M-V in C-PCM": 24.5}, {"member": "Si(OSiH₃)₂F–OSiH₃", "ωB97M-V": 15.3, "PBE0-D3(BJ)": 15.4, "r²SCAN-D4": 16.6, "LC-ωPBE-D3(BJ)": 13.8, "CCSD(T)": 17.0, "ωB97M-V in C-PCM": 20.5}, {"member": "Si(OSiH₃)₃–OSiH₃", "ωB97M-V": 14.3, "PBE0-D3(BJ)": 15.1, "r²SCAN-D4": 16.3, "LC-ωPBE-D3(BJ)": 13.0, "CCSD(T)": 16.2, "ωB97M-V in C-PCM": 19.3}], "agreement": {"margin": 4.0, "all methods": {"on_each_member's_sign": {"agree": 4, "disagree": 0}, "on_each_pair's_order": {"agree": 3, "disagree": 0, "too_close_to_tell": 3}}, "PBE0-D3(BJ) against ωB97M-V": {"on_each_member's_sign": {"agree": 4, "disagree": 0}, "on_each_pair's_order": {"agree": 4, "disagree": 0, "too_close_to_tell": 2}, "mean_difference": 0.3, "mean_absolute_difference_as_percent_of_the_mean_size": 2.1, "mean_absolute_difference_in_changes_between_members_as_percent_of_their_mean_size": 8.1}, "r²SCAN-D4 against ωB97M-V": {"on_each_member's_sign": {"agree": 4, "disagree": 0}, "on_each_pair's_order": {"agree": 4, "disagree": 0, "too_close_to_tell": 2}, "mean_difference": 0.6, "mean_absolute_difference_as_percent_of_the_mean_size": 5.6, "mean_absolute_difference_in_changes_between_members_as_percent_of_their_mean_size": 24.3}, "LC-ωPBE-D3(BJ) against ωB97M-V": {"on_each_member's_sign": {"agree": 4, "disagree": 0}, "on_each_pair's_order": {"agree": 4, "disagree": 0, "too_close_to_tell": 2}, "mean_difference": -0.475, "mean_absolute_difference_as_percent_of_the_mean_size": 4.7, "mean_absolute_difference_in_changes_between_members_as_percent_of_their_mean_size": 19.3}, "CCSD(T) against ωB97M-V": {"on_each_member's_sign": {"agree": 4, "disagree": 0}, "on_each_pair's_order": {"agree": 4, "disagree": 0, "too_close_to_tell": 2}, "mean_difference": 1.3, "mean_absolute_difference_as_percent_of_the_mean_size": 6.7, "mean_absolute_difference_in_changes_between_members_as_percent_of_their_mean_size": 10.5}, "ωB97M-V in C-PCM against ωB97M-V": {"on_each_member's_sign": {"agree": 4, "disagree": 0}, "on_each_pair's_order": {"agree": 3, "disagree": 0, "too_close_to_tell": 3}, "mean_difference": 3.45, "mean_absolute_difference_as_percent_of_the_mean_size": 17.7, "mean_absolute_difference_in_changes_between_members_as_percent_of_their_mean_size": 33.4}}}]}